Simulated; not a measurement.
{"formula": "HfF4", "space_group": "C2/c", "property": "infrared spectrum", "method": {"name": "r²SCAN, from the harmonic vibrations at Γ and the Born charges", "program": "dft", "known_error": "In our tests of r²SCAN on 200 measured infrared and Raman lines of 41 crystals, half of the frequencies were within 1.6% and nine in ten within 7%, soft ones worst, but no intensity was compared with a measurement."}, "notes": ["By symmetry, the optical modes are 20Ag + 22Bg, seen in Raman spectra alone; and 22Au + 23Bu, seen in infrared spectra alone.", "Only a few kinds of bond are examined in naming a mode's motion, so it may also stretch others.", "The lines are at their harmonic, transverse frequencies. Stability away from Γ wasn't calculated. Intensities are areas, averaged over directions and for a mole of the formula as it's written. A relative one has the largest as 100, and is null where symmetry forbids the line. Brackets give the direction of the field that is absorbed. Only the main shares of the kinetic energy are given.", "The values leave out spin–orbit coupling.", "The remaining notes are on the crystal's structure and ground state.", "A real form can lie above another if it is made at high pressure or temperature. DFT can also misrank two forms, as r²SCAN puts rutile above anatase, and hcp Co above bcc.", "The gap of a halide in r²SCAN is typically 25 to 35% too narrow, by our tests."], "values": {"infrared_active_lines": 45, "strongest_line_cm-1": 502, "its_intensity_km_per_mol": 316, "total_intensity_km_per_mol": 2035, "highest_polar_longitudinal_frequency_cm-1": 688, "lines": [{"frequency_cm-1": 81, "symmetry": "Bg", "relative_intensity": null, "raman_active": true, "kinetic_energy": "Hf 61%, F 39%"}, {"frequency_cm-1": 92, "symmetry": "Bg", "relative_intensity": null, "raman_active": true, "kinetic_energy": "Hf 51%, F 49%"}, {"frequency_cm-1": 93, "symmetry": "Bu (⊥ b)", "relative_intensity": 0, "raman_active": false, "kinetic_energy": "F 95%"}, {"frequency_cm-1": 99, "symmetry": "Ag", "relative_intensity": null, "raman_active": true, "kinetic_energy": "Hf 64%, F 36%"}, {"frequency_cm-1": 103, "symmetry": "Bu (⊥ b)", "relative_intensity": 1, "raman_active": false, "kinetic_energy": "F 79%, Hf 21%"}, {"frequency_cm-1": 108, "symmetry": "Au (∥ b)", "relative_intensity": 0, "raman_active": false, "kinetic_energy": "F 79%, Hf 21%"}, {"frequency_cm-1": 113, "symmetry": "Ag", "relative_intensity": null, "raman_active": true, "kinetic_energy": "F 69%, Hf 31%"}, {"frequency_cm-1": 118, "symmetry": "Bg", "relative_intensity": null, "raman_active": true, "kinetic_energy": "F 50%, Hf 50%"}, {"frequency_cm-1": 127, "symmetry": "Bg", "relative_intensity": null, "raman_active": true, "kinetic_energy": "F 66%, Hf 34%"}, {"frequency_cm-1": 130, "symmetry": "Bu (⊥ b)", "relative_intensity": 0, "raman_active": false, "kinetic_energy": "Hf 82%, F 18%"}, {"frequency_cm-1": 132, "symmetry": "Bg", "relative_intensity": null, "raman_active": true, "kinetic_energy": "F 92%"}, {"frequency_cm-1": 135, "symmetry": "Au (∥ b)", "relative_intensity": 0, "raman_active": false, "kinetic_energy": "F 73%, Hf 27%"}, {"frequency_cm-1": 143, "symmetry": "Ag", "relative_intensity": null, "raman_active": true, "kinetic_energy": "Hf 55%, F 45%"}, {"frequency_cm-1": 151, "symmetry": "Bu (⊥ b)", "relative_intensity": 3, "raman_active": false, "kinetic_energy": "F 86%"}, {"frequency_cm-1": 154, "symmetry": "Ag", "relative_intensity": null, "raman_active": true, "kinetic_energy": "F 77%, Hf 23%"}, {"frequency_cm-1": 165, "symmetry": "Bg", "relative_intensity": null, "raman_active": true, "kinetic_energy": "Hf 66%, F 34%"}, {"frequency_cm-1": 165, "symmetry": "Bu (⊥ b)", "relative_intensity": 7, "raman_active": false, "kinetic_energy": "F 92%"}, {"frequency_cm-1": 174, "symmetry": "Ag", "relative_intensity": null, "raman_active": true, "kinetic_energy": "F 66%, Hf 34%"}, {"frequency_cm-1": 175, "symmetry": "Au (∥ b)", "relative_intensity": 3, "raman_active": false, "kinetic_energy": "Hf 60%, F 40%"}, {"frequency_cm-1": 180, "symmetry": "Bu (⊥ b)", "relative_intensity": 69, "raman_active": false, "kinetic_energy": "F 64%, Hf 36%"}, {"frequency_cm-1": 182, "symmetry": "Ag", "relative_intensity": null, "raman_active": true, "kinetic_energy": "F 52%, Hf 48%"}, {"frequency_cm-1": 186, "symmetry": "Au (∥ b)", "relative_intensity": 3, "raman_active": false, "kinetic_energy": "F 74%, Hf 26%"}, {"frequency_cm-1": 191, "symmetry": "Bg", "relative_intensity": null, "raman_active": true, "kinetic_energy": "F 72%, Hf 28%"}, {"frequency_cm-1": 195, "symmetry": "Bu (⊥ b)", "relative_intensity": 59, "raman_active": false, "kinetic_energy": "F 57%, Hf 43%"}, {"frequency_cm-1": 198, "symmetry": "Au (∥ b)", "relative_intensity": 23, "raman_active": false, "kinetic_energy": "F 80%, Hf 20%"}, {"frequency_cm-1": 200, "symmetry": "Ag", "relative_intensity": null, "raman_active": true, "kinetic_energy": "Hf 51%, F 49%"}, {"frequency_cm-1": 208, "symmetry": "Bg", "relative_intensity": null, "raman_active": true, "kinetic_energy": "F 59%, Hf 41%"}, {"frequency_cm-1": 209, "symmetry": "Bu (⊥ b)", "relative_intensity": 8, "raman_active": false, "kinetic_energy": "F 51%, Hf 49%"}, {"frequency_cm-1": 211, "symmetry": "Au (∥ b)", "relative_intensity": 0, "raman_active": false, "kinetic_energy": "F 92%"}, {"frequency_cm-1": 216, "symmetry": "Au (∥ b)", "relative_intensity": 13, "raman_active": false, "kinetic_energy": "F 71%, Hf 29%"}, {"frequency_cm-1": 223, "symmetry": "Bu (⊥ b)", "relative_intensity": 21, "raman_active": false, "kinetic_energy": "F 79%, Hf 21%"}, {"frequency_cm-1": 223, "symmetry": "Bg", "relative_intensity": null, "raman_active": true, "kinetic_energy": "F 57%, Hf 43%"}, {"frequency_cm-1": 230, "symmetry": "Au (∥ b)", "relative_intensity": 35, "raman_active": false, "kinetic_energy": "F 68%, Hf 32%"}, {"frequency_cm-1": 231, "symmetry": "Bu (⊥ b)", "relative_intensity": 35, "raman_active": false, "kinetic_energy": "F 51%, Hf 49%"}, {"frequency_cm-1": 236, "symmetry": "Ag", "relative_intensity": null, "raman_active": true, "kinetic_energy": "F 79%, Hf 21%"}, {"frequency_cm-1": 241, "symmetry": "Au (∥ b)", "relative_intensity": 22, "raman_active": false, "kinetic_energy": "F 86%"}, {"frequency_cm-1": 256, "symmetry": "Bu (⊥ b)", "relative_intensity": 11, "raman_active": false, "kinetic_energy": "F 95%"}, {"frequency_cm-1": 260, "symmetry": "Ag", "relative_intensity": null, "raman_active": true, "kinetic_energy": "F 77%, Hf 23%"}, {"frequency_cm-1": 263, "symmetry": "Bg", "relative_intensity": null, "raman_active": true, "kinetic_energy": "F 86%"}, {"frequency_cm-1": 268, "symmetry": "Au (∥ b)", "relative_intensity": 2, "raman_active": false, "kinetic_energy": "Hf 63%, F 37%"}, {"frequency_cm-1": 270, "symmetry": "Au (∥ b)", "relative_intensity": 3, "raman_active": false, "kinetic_energy": "F 95%"}, {"frequency_cm-1": 275, "symmetry": "Bu (⊥ b)", "relative_intensity": 2, "raman_active": false, "kinetic_energy": "F 95%"}, {"frequency_cm-1": 278, "symmetry": "Bg", "relative_intensity": null, "raman_active": true, "kinetic_energy": "F 59%, Hf 41%"}, {"frequency_cm-1": 278, "symmetry": "Ag", "relative_intensity": null, "raman_active": true, "kinetic_energy": "F 98%"}, {"frequency_cm-1": 286, "symmetry": "Au (∥ b)", "relative_intensity": 0, "raman_active": false, "kinetic_energy": "F 93%"}, {"frequency_cm-1": 292, "symmetry": "Bg", "relative_intensity": null, "raman_active": true, "kinetic_energy": "F 80%, Hf 20%"}, {"frequency_cm-1": 295, "symmetry": "Ag", "relative_intensity": null, "raman_active": true, "kinetic_energy": "F 82%, Hf 18%"}, {"frequency_cm-1": 300, "symmetry": "Ag", "relative_intensity": null, "raman_active": true, "kinetic_energy": "F 88%"}, {"frequency_cm-1": 310, "symmetry": "Bg", "relative_intensity": null, "raman_active": true, "kinetic_energy": "F 82%, Hf 18%"}, {"frequency_cm-1": 313, "symmetry": "Bu (⊥ b)", "relative_intensity": 0, "raman_active": false, "kinetic_energy": "F 99%"}, {"frequency_cm-1": 323, "symmetry": "Bu (⊥ b)", "relative_intensity": 0, "raman_active": false, "kinetic_energy": "F 97%"}, {"frequency_cm-1": 337, "symmetry": "Bg", "relative_intensity": null, "raman_active": true, "kinetic_energy": "F 91%"}, {"frequency_cm-1": 338, "symmetry": "Ag", "relative_intensity": null, "raman_active": true, "kinetic_energy": "F 87%"}, {"frequency_cm-1": 339, "symmetry": "Au (∥ b)", "relative_intensity": 0, "raman_active": false, "kinetic_energy": "F 94%"}, {"frequency_cm-1": 348, "symmetry": "Au (∥ b)", "relative_intensity": 0, "raman_active": false, "kinetic_energy": "F 98%"}, {"frequency_cm-1": 355, "symmetry": "Bu (⊥ b)", "relative_intensity": 0, "raman_active": false, "kinetic_energy": "F 92%"}, {"frequency_cm-1": 356, "symmetry": "Ag", "relative_intensity": null, "raman_active": true, "kinetic_energy": "F 99%"}, {"frequency_cm-1": 359, "symmetry": "Au (∥ b)", "relative_intensity": 0, "raman_active": false, "kinetic_energy": "F 99%"}, {"frequency_cm-1": 361, "symmetry": "Bg", "relative_intensity": null, "raman_active": true, "kinetic_energy": "F 97%"}, {"frequency_cm-1": 363, "symmetry": "Au (∥ b)", "relative_intensity": 0, "raman_active": false, "kinetic_energy": "F 98%"}, {"frequency_cm-1": 377, "symmetry": "Bu (⊥ b)", "relative_intensity": 1, "raman_active": false, "kinetic_energy": "F 99%", "motion": "stretches Hf–F"}, {"frequency_cm-1": 377, "symmetry": "Bg", "relative_intensity": null, "raman_active": true, "kinetic_energy": "F 93%"}, {"frequency_cm-1": 381, "symmetry": "Ag", "relative_intensity": null, "raman_active": true, "kinetic_energy": "F 100%", "motion": "stretches Hf–F"}, {"frequency_cm-1": 390, "symmetry": "Bg", "relative_intensity": null, "raman_active": true, "kinetic_energy": "F 97%", "motion": "stretches Hf–F"}, {"frequency_cm-1": 397, "symmetry": "Bu (⊥ b)", "relative_intensity": 3, "raman_active": false, "kinetic_energy": "F 100%", "motion": "stretches Hf–F"}, {"frequency_cm-1": 400, "symmetry": "Au (∥ b)", "relative_intensity": 9, "raman_active": false, "kinetic_energy": "F 99%", "motion": "stretches Hf–F"}, {"frequency_cm-1": 409, "symmetry": "Ag", "relative_intensity": null, "raman_active": true, "kinetic_energy": "F 99%", "motion": "stretches Hf–F"}, {"frequency_cm-1": 412, "symmetry": "Bg", "relative_intensity": null, "raman_active": true, "kinetic_energy": "F 98%", "motion": "stretches Hf–F"}, {"frequency_cm-1": 414, "symmetry": "Bu (⊥ b)", "relative_intensity": 5, "raman_active": false, "kinetic_energy": "F 99%", "motion": "stretches Hf–F"}, {"frequency_cm-1": 430, "symmetry": "Ag", "relative_intensity": null, "raman_active": true, "kinetic_energy": "F 100%", "motion": "stretches Hf–F"}, {"frequency_cm-1": 433, "symmetry": "Bu (⊥ b)", "relative_intensity": 61, "raman_active": false, "kinetic_energy": "F 99%", "motion": "stretches Hf–F"}, {"frequency_cm-1": 439, "symmetry": "Bg", "relative_intensity": null, "raman_active": true, "kinetic_energy": "F 99%", "motion": "stretches Hf–F"}, {"frequency_cm-1": 444, "symmetry": "Bg", "relative_intensity": null, "raman_active": true, "kinetic_energy": "F 99%", "motion": "stretches Hf–F"}, {"frequency_cm-1": 453, "symmetry": "Au (∥ b)", "relative_intensity": 0, "raman_active": false, "kinetic_energy": "F 97%", "motion": "stretches Hf–F"}, {"frequency_cm-1": 465, "symmetry": "Au (∥ b)", "relative_intensity": 1, "raman_active": false, "kinetic_energy": "F 100%", "motion": "stretches Hf–F"}, {"frequency_cm-1": 468, "symmetry": "Bu (⊥ b)", "relative_intensity": 3, "raman_active": false, "kinetic_energy": "F 99%", "motion": "stretches Hf–F"}, {"frequency_cm-1": 478, "symmetry": "Ag", "relative_intensity": null, "raman_active": true, "kinetic_energy": "F 97%", "motion": "stretches Hf–F"}, {"frequency_cm-1": 492, "symmetry": "Bu (⊥ b)", "relative_intensity": 63, "raman_active": false, "kinetic_energy": "F 97%", "motion": "stretches Hf–F"}, {"frequency_cm-1": 494, "symmetry": "Bg", "relative_intensity": null, "raman_active": true, "kinetic_energy": "F 98%", "motion": "stretches Hf–F"}, {"frequency_cm-1": 502, "symmetry": "Au (∥ b)", "relative_intensity": 100, "raman_active": false, "kinetic_energy": "F 98%", "motion": "stretches Hf–F"}, {"frequency_cm-1": 513, "symmetry": "Ag", "relative_intensity": null, "raman_active": true, "kinetic_energy": "F 98%", "motion": "stretches Hf–F"}, {"frequency_cm-1": 522, "symmetry": "Bu (⊥ b)", "relative_intensity": 66, "raman_active": false, "kinetic_energy": "F 97%", "motion": "stretches Hf–F"}, {"frequency_cm-1": 611, "symmetry": "Au (∥ b)", "relative_intensity": 3, "raman_active": false, "kinetic_energy": "F 100%", "motion": "stretches Hf–F"}, {"frequency_cm-1": 626, "symmetry": "Bu (⊥ b)", "relative_intensity": 0, "raman_active": false, "kinetic_energy": "F 99%", "motion": "stretches Hf–F"}, {"frequency_cm-1": 654, "symmetry": "Bg", "relative_intensity": null, "raman_active": true, "kinetic_energy": "F 99%", "motion": "stretches Hf–F"}, {"frequency_cm-1": 654, "symmetry": "Ag", "relative_intensity": null, "raman_active": true, "kinetic_energy": "F 99%", "motion": "stretches Hf–F"}, {"frequency_cm-1": 679, "symmetry": "Au (∥ b)", "relative_intensity": 3, "raman_active": false, "kinetic_energy": "F 100%", "motion": "stretches Hf–F"}]}, "structure": {"cell": {"a": 11.754, "b": 9.912, "c": 7.68, "beta": 126.14}, "sites": [["Hf", "4e", 0, 0.2142, 0.25], ["Hf", "8f", 0.2054, 0.4287, 0.8333], ["F", "4c", 0.25, 0.25, 0], ["F", "4e", 0, 0.6072, 0.25], ["F", "8f", 0.1094, 0.2921, 0.5751], ["F", "8f", 0.1171, 0.0536, 0.4555], ["F", "8f", 0.1183, 0.3796, 0.2826], ["F", "8f", 0.1233, 0.1535, 0.1504], ["F", "8f", 0.212, 0.4706, 0.1063]], "relaxed_in": "r²SCAN", "starting_structure": "a measured one from the Crystallography Open Database"}, "ground_state": {"method": "r²SCAN", "program": "dft", "energy_above_hull_meV_per_atom": 6, "magnetic_order": "none"}, "notes_on_the_results": {"notes": ["The Born charges, as means over directions and each element's atoms, are 5.27 for Hf and −1.32 for F. A line's dipole needn't follow from the mean Born charges, since their principal values run from −2.88 to −0.60 for F.", "The remaining notes are on the crystal's structure and ground state.", "The crystal lies 6 meV per atom above another structure of this formula, one built by analogy with a form of ZrF₄, in space group P4_2/m."]}, "run_times": {"this_property": ["r²SCAN DFPT Γ-point phonons, permittivity and Born charges with their ground state (30 atoms, 3×3×3 k-mesh, further k-points of its own for the field's response): 77 s on 16 vCPUs (AMD EPYC)."]}}